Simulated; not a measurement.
{"formula": "In4As3P", "space_group": "P-43m", "property": "barrier to an ion's migration", "of": {"ion": "In", "charge": 3, "mechanism": "vacancy", "path": "the easiest"}, "method": {"name": "r²SCAN+rVV10 in a supercell, on paths from nudged elastic bands in the learned potential PET-MAD", "program": "The DFT code, with UPET 0.3.1 and ASE 3.30 for the paths", "known_error": "Ions with a charge of over 2, whose supercells err more, weren't tested against measurements, but plain r²SCAN missed 15 measured barriers of other vacancies by 0.12 eV on average."}, "caution": "Some of these results are doubtful; see the notes after them.", "values": {"barrier_eV": null}, "structure": {"cell": {"a": 6.032}, "sites": [["In", "4e", 0.246, 0.246, 0.246], ["As", "3c", 0, 0.5, 0.5], ["P", "1a", 0, 0, 0]], "relaxed_in": "r²SCAN+rVV10", "starting_structure": "an ordered model of a disordered alloy, made by putting other elements into a structure from the Materials Project or the Crystallography Open Database and relaxing it with the learned potential PET-OMat"}, "ground_state": {"method": "r²SCAN+rVV10", "program": "dft", "energy_above_hull_meV_per_atom": 3, "magnetic_order": "none"}, "notes_on_the_results": {"notes": ["No barrier is given, since with the charge of In as a simple ion, the saddle's supercell has a filled level that is no lower than the bottom of the crystal's conduction band, so the vacancy wouldn't keep that charge in r²SCAN+rVV10.", "The search ran in the learned potential PET-MAD, in a supercell of 64 atoms that repeats every 12.1 Å, with the crystal's lattice held. The vacancy is made by removing In³⁺, against a uniform background charge. A real vacancy may take a lower charge than that.", "Energies are counted from the vacancy's lowest form, and the potential's values, with the same correction for the cell's size, are in brackets. Those come from structures that the potential relaxed and DFT didn't. The hop calculated in r²SCAN+rVV10 is one of 4.27 Å along ⟨110⟩, with its saddle at 1.72 eV (1.27).", "The potential's own energies, on structures that it relaxed and DFT didn't, give 1.27 eV. Taken as they stand, DFT's give a path in all three directions at 1.72 eV, which includes +0.07 eV for the cell's size, from structures that the potential relaxed and DFT didn't. That figure fails a check, so it may be far off, and doesn't count as a value.", "In the supercell the potential has 1.20 eV for the saddle that limits its own easiest path, and on the same structures, with no atom moved, a second potential, PET-OMat, has 1.14 eV.", "The remaining notes are on the crystal's structure and ground state.", "In r²SCAN+rVV10, a gap as narrow as this crystal's is often half the real one, or less."]}, "run_times": {"this_property": ["The learned potential PET-MAD, relaxations and nudged elastic bands for a vacancy's hops (63 atoms, at least 3 paths, minima and saddles relaxed again with 255 atoms): 3.4 min on 16 vCPUs (Intel Xeon).", "The learned potential PET-MAD, finite-difference Hessian to precondition DFT's steps, 2 runs (63 atoms): 34 to 35 s each on 4 vCPUs (Intel Xeon).", "r²SCAN+rVV10 single point, 13 runs (63 atoms, 4 k-points, charged cell): 14 to 36 s each on 16 vCPUs, summing to 4.9 min.", "Together these used 2.3 vCPU-hours."]}}